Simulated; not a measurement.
{"series": "Core levels of the products of the adsorption of the hydrogen halides on α-cristobalite SiO₂(101) with 4.9 NH₂ per nm²", "what_changes": "the halogen", "about": "These values are gathered from the members' own records, and the series may have further members that aren't given here. A pair of members is compared in the methods that have both. The methods disagree on it if two put it in opposite orders, each by more than any stated margin, and it's otherwise too close to tell if one is within that margin. Signs are counted likewise. A percentage is null where the mean size is within the margin. Agreement between methods doesn't show that they're right.", "quantities": [{"quantity": "shift of the named atom's line from the free molecule's, in eV", "methods_and_checks": ["Plane-wave PAW DFT in VASP 6.6.1, as the difference of total energies with and without a core hole, corrected on a surface for the hole's periodic images. Each functional takes the same structure, which r²SCAN+rVV10 in our DFT code relaxed, mostly from a learned potential's proposal. Each element's binding energies are tied to one measured line, so the functionals' agreement on their size shows little, and it's their changes between members that test them. The runs have a frozen core, and on our test molecules r²SCAN's 2p shifts of Al, Si, P and S were on average 6 to 7% larger than all-electron PySCF's, by up to 0.6 eV, and some metals' were off by as large a share or more. A small shift whose initial- and final-state parts nearly cancel can be off by a larger one. A member with unlike atoms of an element gives the sort that its note names. Unless the quantity names an element, that atom can be of another element from one member to the next, as the one that binds comes first. Outside metals each face has its own zero, its vacuum level, so a change of binding energy between faces includes that of their potentials, and spectra wouldn't show it as it stands. Members can differ in their site and coverage, and their own records have the known errors."], "members": [{"member": "HCl", "note": "2p3/2 of Cl (which has no bond to the surface); counted from free HCl's Cl bonded to H; its sort is unchecked against measurements", "r²SCAN": -6.05, "HSE06": -6.11, "PBEsol": -5.93}, {"member": "HBr", "note": "3d5/2 of Br (which has no bond to the surface); counted from free HBr's Br bonded to H; its sort is unchecked against measurements", "r²SCAN": -5.92, "HSE06": -5.97, "PBEsol": -5.82}], "agreement": {"margin": 0.1, "all methods": {"on_each_member's_sign": {"agree": 2, "disagree": 0}, "on_each_pair's_order": {"agree": 1, "disagree": 0}}, "HSE06 against r²SCAN": {"on_each_member's_sign": {"agree": 2, "disagree": 0}, "on_each_pair's_order": {"agree": 1, "disagree": 0}, "mean_difference": -0.055, "mean_absolute_difference_as_percent_of_the_mean_size": 0.9, "mean_absolute_difference_in_changes_between_members_as_percent_of_their_mean_size": 7.7}, "PBEsol against r²SCAN": {"on_each_member's_sign": {"agree": 2, "disagree": 0}, "on_each_pair's_order": {"agree": 1, "disagree": 0}, "mean_difference": 0.11, "mean_absolute_difference_as_percent_of_the_mean_size": 1.8, "mean_absolute_difference_in_changes_between_members_as_percent_of_their_mean_size": 15.4}}}]}